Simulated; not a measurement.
{"formula": "Sc2ZrSb3", "space_group": "I4/mmm", "property": "plasma frequency and Fermi velocity", "method": {"name": "r²SCAN+rVV10", "program": "The DFT code and BoltzTraP2 26.3.1", "known_error": "In our tests on 28 metals, its plasma frequencies missed the measured ones by 13% in the median and were mostly too high, most of all in the magnets Fe and FeSn, at 1.7 and 2.6 times the measured."}, "notes": ["BoltzTraP2 interpolated the bands from 157 irreducible k-points. The sums over the Fermi surface are at 300 K, without spin–orbit coupling. The plasma frequency is Drude's, unscreened. All electrons are taken to have one mean free path λ, which isn't calculated. Correlations that make electrons heavier are left out."], "values": {"plasma_frequency_eV": 3.76, "rms_fermi_velocity_1e5_m_per_s": 6.2, "resistivity_times_mean_free_path_1e-16_ohm_m2": 22.4, "lowest_plasma_frequency_eV": 3.67, "highest_plasma_frequency_eV": 3.92, "resistivity_times_mean_free_path_along_best_axis_1e-16_ohm_m2": 21.9, "resistivity_times_mean_free_path_along_worst_axis_1e-16_ohm_m2": 22.6}, "structure": {"cell": {"a": 4.132, "c": 17.512}, "sites": [["Sc", "4e", 0, 0, 0.3333], ["Zr", "2a", 0, 0, 0], ["Sb", "2b", 0, 0, 0.5], ["Sb", "4e", 0, 0, 0.1668]], "relaxed_in": "r²SCAN+rVV10", "starting_structure": "a calculated one from the Alexandria database"}, "ground_state": {"method": "r²SCAN+rVV10", "program": "dft", "energy_above_hull_meV_per_atom": 33, "magnetic_order": "none"}, "notes_on_the_results": {"notes": ["The plasma frequency is 3.67 eV in the ab plane and 3.92 along c, with a root mean square of 3.76. On their own k-mesh, these sums have 0.35 states per eV and atom at the Fermi level.", "The resistivity times λ is 22.6 × 10⁻¹⁶ Ω m² in the ab plane and 21.9 along c, with a harmonic mean of 22.4."]}, "run_times": {"this_property": ["r²SCAN+rVV10 single point with band energies (6 atoms, 400 k-points, bands at 60 k-points): 8 s on 4 vCPUs (AMD EPYC).", "r²SCAN+rVV10 single point with band energies, 2 runs (6 atoms, 400 k-points): 7 s (bands at 157 k-points) and 7 s (bands at 320 k-points) on 16 vCPUs (AMD EPYC).", "BoltzTraP2, band interpolation and Boltzmann transport, 2 runs (6 atoms): 5 s (5 bands, 60 irreducible k-points) and 5 s (6 bands, 157 irreducible k-points) on 4 vCPUs (AMD EPYC).", "Together these used 4.9 vCPU-minutes."]}}